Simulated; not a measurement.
{"formula": "Li3TiV3O8", "space_group": "C2/m", "property": "effective masses", "method": {"name": "r²SCAN+U without spin–orbit coupling or phonons, as the bare bands' conductivity masses, averaged over each edge's carriers at 300 K", "program": "The DFT code and BoltzTraP2 26.3.1", "known_error": "We have no test on magnets, whose masses depend strongly on the functional and the U."}, "notes": ["A carrier's mass is the harmonic mean over directions.", "The distance to the next band is the least at one k-point, among the states within 0.1 eV of the edge.", "A density-of-states mass is that of one band with both spins which would hold as many carriers.", "The moments are held in their order, which a real crystal may have lost at 300 K. Another order, even of nearly the same energy, can halve or double a heavy mass.", "These masses can depend strongly on the U, and with the same U two codes differed by a quarter in one of our tests. Real carriers in such a crystal may hop as small polarons, which are left out.", "Coordinates of k are in the reciprocal axes of the conventional cell.", "The remaining notes are on the crystal's structure and ground state.", "In our tests on oxides, the gap in r²SCAN with a U missed measured ones by 0.5 eV on average, and was about as often too wide as too narrow.", "r²SCAN+U can choose the wrong magnetic order, or give one to a crystal that really has none.", "With a U, an order of the d orbitals can distort a crystal far more than it really does."], "caution": "Some of these results are doubtful; see the notes after them.", "structure": {"cell": {"a": 10.249, "b": 5.852, "c": 5.905, "beta": 124.61}, "sites": [["Li", "2a", 0, 0, 0], ["Li", "4e", 0.25, 0.25, 0], ["Ti", "2c", 0, 0, 0.5], ["V", "2d", 0, 0.5, 0.5], ["V", "4f", 0.25, 0.25, 0.5], ["O", "4i", 0.2333, 0, 0.7171], ["O", "4i", 0.2529, 0, 0.2696], ["O", "8j", 0.0052, 0.2434, 0.2807]], "relaxed_in": "r²SCAN+U (U = 1.4 eV on Ti and 1 eV on V)", "starting_structure": "a calculated one from the Materials Project"}, "values": {"electron_mass_mₑ": 2.1, "electron_masses_by_direction_mₑ": {"at 2° from [10−1]": 1.7, "along b": 1.7, "at 22° from the normal to the ab plane": 4.2}, "electron_density_of_states_mass_mₑ": 1.8, "effective_density_of_conduction_states_at_300_K_per_cm3": 6.3e+19, "conduction_bottom_at": "Γ", "distance_to_the_next_conduction_band_of_its_spin_eV": 0.39, "distance_to_the_conduction_bottom_of_the_other_spin_eV": 0.02, "hole_mass_mₑ": 2.7, "hole_masses_by_direction_mₑ": {"at 9° from a": 1.4, "along b": 4.0, "at 9° from the normal to the ab plane": 9.5}, "hole_density_of_states_mass_mₑ": 2.2, "effective_density_of_valence_states_at_300_K_per_cm3": 8.1e+19, "valence_top_at": "zone-boundary point k = (1, 0, 0)", "distance_to_the_next_valence_band_of_its_spin_eV": 0.19, "distance_to_the_valence_top_of_the_other_spin_eV": 0.15}, "ground_state": {"method": "r²SCAN+U", "program": "dft", "energy_above_hull_meV_per_atom": 37, "magnetic_order": "ferrimagnetic", "kind_of_order_is_decided_in_this_method": false}, "notes_on_the_results": {"notes": ["The gap of these bands, 0.93 eV, is well under HSE06's, 2.25, but HSE06 can overstate the gaps of such compounds, so either may be the nearer.", "The remaining notes are on the crystal's structure and ground state.", "The crystal's structure is within 0.1 Å of space group R-3m.", "The crystal's relaxation began in space group R-3m with 15 atoms in the primitive cell, and didn't keep that symmetry.", "The magnetic order is undecided, since the lowest states are too close to rank with confidence.", "The gap depends on the order: in r²SCAN+U and on the same k-points, another state, with opposed spins and no net moment, has a gap that is 0.07 eV wider.", "Against the structure on which the magnetic orders were first compared, the lowest one's relaxation shifts atoms by up to 0.04 Å."]}, "run_times": {"this_property": ["r²SCAN+U single point with band energies, 5 runs (15 atoms, 400 k-points, spin-polarised): from 18 s (bands at 100 k-points) to 35 s (bands at 294 k-points) on 16 vCPUs (Intel Xeon), summing to 2.4 min.", "BoltzTraP2, band interpolation and Boltzmann transport (15 atoms, 8 bands, 614 irreducible k-points): 10 s on 4 vCPUs (AMD EPYC).", "Together these used 40 vCPU-minutes."]}}